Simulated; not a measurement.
{"formula": "Au7GeBi2", "space_group": "P-4m2", "property": "orbital make-up of the electronic states", "method": {"name": "r²SCAN, with Löwdin's projections of the states", "program": "our DFT code", "known_error": "In our tests on 61 crystals, our DFT code and VASP agreed within 0.05 eV on a centre and 1 point on a share nine times in ten, but another choice of orbitals often changes a share by 10 to 60% of itself, and typically moves a centre by 0.1 eV, or by 0.3 for an early metal's d and 0.7 for a metal's p."}, "notes": ["Our DFT code projects the states on free atoms' orbitals, made orthogonal by Löwdin's method, and our own script averages over energy, so counts and shares are approximate.", "A shell's centre is the mean energy of the middle 80% of its filled states, over all its element's atoms, and its marks are the means around their 10% and 90% points. Its count includes its share of the bonds, so a formally empty shell has one too.", "Energies are from the Fermi level, and states are counted down to −12 eV, or −17 for Ge 4s, Ge 4p, Bi 6s and Bi 6p. A shell may have gaps between its marks, so its centre is a mean and needn't be a level. Weight in a distant band can pull a mark far out, and the centre too.", "Densities of states are of both spins, and are converged to about 5%, except beside narrow peaks and in dips. Those at the Fermi level are averaged over about 0.1 eV, so beside a steep edge they take in its tail.", "The rest of the states lies in shells that aren't named, such as most elements' outer s, or in no orbital, as between the atoms. Most metals' empty p shells aren't projected on, so their neighbours' counts and shares take in part of that weight.", "These states are calculated without spin–orbit coupling, which would split Au 5d and Bi 6p."], "structure": {"cell": {"a": 3.921, "c": 13.663}, "sites": [["Au", "1a", 0, 0, 0], ["Au", "1b", 0.5, 0.5, 0], ["Au", "1c", 0.5, 0.5, 0.5], ["Au", "2g", 0, 0.5, 0.1507], ["Au", "2g", 0, 0.5, 0.3528], ["Ge", "1d", 0, 0, 0.5], ["Bi", "2g", 0, 0.5, 0.7506]], "relaxed_in": "r²SCAN", "starting_structure": "a calculated one from the Alexandria database"}, "values": {"filled_shells": {"Au 5d": {"electrons_per_atom": 9.7, "centre_eV": -4.5, "lower_mark_eV": -6.2, "upper_mark_eV": -2.6}, "Ge 4s": {"electrons_per_atom": 1.8, "centre_eV": -8.27, "lower_mark_eV": -10.5, "upper_mark_eV": -1.7}, "Ge 4p": {"electrons_per_atom": 2.8, "centre_eV": -3.93, "lower_mark_eV": -7.0, "upper_mark_eV": -0.6}, "Bi 6s": {"electrons_per_atom": 2.0, "centre_eV": -11.12, "lower_mark_eV": -12.4, "upper_mark_eV": -4.5}, "Bi 6p": {"electrons_per_atom": 3.1, "centre_eV": -3.46, "lower_mark_eV": -6.6, "upper_mark_eV": -0.5}}, "states_at_the_fermi_level_per_eV_per_atom": 0.39, "mean_states_per_eV_per_atom_in_ranges_from_the_fermi_level": {"−1.5 to 0 eV": 0.37, "−0.3 to 0 eV": 0.34, "0 to 0.3 eV": 0.43, "0 to 1.5 eV": 0.39}, "shares_at_the_fermi_level_percent": {"Bi 6p": 37, "Au 5d": 18, "Ge 4p": 13, "Ge 4s": 2, "the rest": 30}, "states_at_the_fermi_level_per_eV_per_atom_of_its_element": {"Au 5d": 0.1, "Ge 4s": 0.067, "Ge 4p": 0.51, "Bi 6s": 0.009, "Bi 6p": 0.71}}, "ground_state": {"method": "r²SCAN", "program": "our DFT code", "energy_above_hull_meV_per_atom": 105, "magnetic_order": "none"}, "notes_on_the_results": {"notes": ["Within 1.5 eV of the Fermi level the density of states, per eV and atom and averaged over about 0.1 eV, is highest (0.49) at +0.40 eV. Within 1.5 eV of the Fermi level it is lowest (0.31) at −1.45 eV."]}, "run_times": {"this_property": ["Our DFT code, r²SCAN single point with density of states (10 atoms, 243 k-points, 1,445-point k-mesh for the density of states): 44 s on 16 vCPUs (Intel Xeon)."]}}